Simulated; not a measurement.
{"formula": "CrN6H18I7", "space_group": "C2/m", "property": "Bader charges", "method": {"name": "r²SCAN+U+rVV10 (U = 1 eV on Cr), with Bader's analysis of the density", "program": "our DFT code", "known_error": "In our tests on over 100 crystals, our DFT code's and VASP's mean charges of an element differed by 0.01 e in the median, and by about 0.3 e at most, in perchlorates, where our DFT code's match a calculation with all the electrons."}, "notes": ["Sites are numbered by element in the order of the structure's list, and are given only where an element's atoms differ by 0.05 e or more.", "A Bader charge is not an oxidation state: in a salt it's usually smaller, and in an alloy it also counts how the atoms share the space.", "Our own script averages the atoms' charges, and gives any maximum of the density on a bond between two like atoms of a non-metal or metalloid to those atoms.", "The values leave out spin–orbit coupling.", "The remaining notes are on the crystal's structure and ground state.", "In our tests on oxides, the gap in r²SCAN with a U missed measured ones by 0.5 eV on average, and was about as often too wide as too narrow.", "With spin–orbit coupling a gap in r²SCAN+U+rVV10 is usually too narrow, so it needn't be nearer the real one than the gap without.", "r²SCAN+U+rVV10 can choose the wrong magnetic order, or give one to a crystal that really has none."], "caution": "The crystal's structure or ground state is in some doubt; see the notes after the results.", "values": {"mean_charges_e": {"Cr": 1.79, "N": -1.2, "H": 0.43, "I": -0.32}, "charges_of_unlike_sites_e": {"I1": -0.01, "I2": -0.14, "I3": -0.38, "I4": -0.6}, "mean_basin_volumes_Å3": {"Cr": 8.4, "N": 14.3, "H": 3.7, "I": 47.8}}, "structure": {"cell": {"a": 15.929, "b": 7.78, "c": 9.446, "beta": 121.93}, "sites": [["Cr", "2a", 0, 0, 0], ["N", "4i", 0.1422, 0, 0.0443], ["N", "8j", 0.0437, 0.1923, 0.1803], ["H", "4i", 0.1948, 0, 0.1699], ["H", "8j", 0.014, 0.2682, 0.839], ["H", "8j", 0.0929, 0.2761, 0.1783], ["H", "8j", 0.0774, 0.1511, 0.301], ["H", "8j", 0.1585, 0.1044, -0.0024], ["I", "2d", 0, 0.5, 0.5], ["I", "4i", 0.1021, 0, 0.6262], ["I", "4i", 0.3116, 0, 0.4864], ["I", "4i", 0.3339, 0, 0.9575]], "relaxed_in": "r²SCAN+U+rVV10 (U = 1 eV on Cr)", "starting_structure": "a calculated one from the Materials Project"}, "ground_state": {"method": "r²SCAN+U+rVV10", "program": "our DFT code", "energy_above_hull_meV_per_atom": 18, "magnetic_order": "ferromagnetic", "kind_of_order_is_decided_in_this_method": false}, "notes_on_the_results": {"notes": ["The remaining notes are on the crystal's structure and ground state.", "The magnetic order is undecided, since the lowest states are too close to rank with confidence. The spins lie 7.8 Å or more apart and hardly couple, so they would be paramagnetic at all but the lowest temperatures."]}, "run_times": {"this_property": ["Our DFT code, r²SCAN+U+rVV10 single point with Bader charges (32 atoms, 108 k-points, spin-polarised): 85 s on 16 vCPUs (AMD EPYC)."]}}